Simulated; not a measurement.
{"formula": "La3Pd4Cu4", "space_group": "Immm", "property": "orbital make-up of the electronic states", "method": {"name": "r²SCAN, with Löwdin's projections of the states", "program": "our DFT code", "known_error": "In our tests on 61 crystals, our DFT code and VASP agreed within 0.05 eV on a centre and 1 point on a share nine times in ten, but another choice of orbitals often changes a share by 10 to 60% of itself, and typically moves a centre by 0.1 eV, or by 0.3 for an early metal's d and 0.7 for a metal's p."}, "notes": ["Our DFT code projects the states on free atoms' orbitals, made orthogonal by Löwdin's method, and our own script averages over energy, so counts and shares are approximate.", "A shell's centre is the mean energy of the middle 80% of its filled states, over all its element's atoms, and its marks are the means around their 10% and 90% points. Its count includes its share of the bonds, so a formally empty shell has one too.", "Energies are from the Fermi level, and states are counted down to −12 eV, or −17 for La 5d. A shell may have gaps between its marks, so its centre is a mean and needn't be a level. Weight in a distant band can pull a mark far out, and the centre too.", "Densities of states are of both spins, and are converged to about 5%, except beside narrow peaks and in dips. Those at the Fermi level are averaged over about 0.1 eV, so beside a steep edge they take in its tail.", "The rest of the states lies in shells that aren't named, such as most elements' outer s, or in no orbital, as between the atoms. Most metals' empty p shells aren't projected on, so their neighbours' counts and shares take in part of that weight.", "The d shell of La is wide enough to take in part of the neighbours' states, so its weight in the filled states and at the Fermi level can be too high.", "The f shell of La is empty in the free atom, so its count is mixed in from other states, and its weight in the filled states and at the Fermi level depends much on the projection."], "structure": {"cell": {"a": 4.22, "b": 7.03, "c": 14.53}, "sites": [["La", "2a", 0, 0, 0], ["La", "4j", 0.5, 0, 0.357], ["Pd", "8l", 0, 0.3027, 0.3354], ["Cu", "4h", 0, 0.1723, 0.5], ["Cu", "4i", 0, 0, 0.2105]], "relaxed_in": "r²SCAN", "starting_structure": "a calculated one from the Alexandria database"}, "values": {"filled_shells": {"La 5d": {"electrons_per_atom": 2.2, "centre_eV": -2.5, "lower_mark_eV": -4.7, "upper_mark_eV": -0.3}, "La 4f": {"electrons_per_atom": 0.2, "centre_eV": -2.28, "lower_mark_eV": -4.0, "upper_mark_eV": -0.3}, "Pd 4d": {"electrons_per_atom": 9.3, "centre_eV": -2.98, "lower_mark_eV": -4.3, "upper_mark_eV": -1.6}, "Cu 3d": {"electrons_per_atom": 9.7, "centre_eV": -2.85, "lower_mark_eV": -3.8, "upper_mark_eV": -1.7}}, "states_at_the_fermi_level_per_eV_per_atom": 0.43, "mean_states_per_eV_per_atom_in_ranges_from_the_fermi_level": {"−1.5 to 0 eV": 0.55, "−0.3 to 0 eV": 0.48, "0 to 0.3 eV": 0.46, "0 to 1.5 eV": 0.64}, "shares_at_the_fermi_level_percent": {"La 5d": 44, "Pd 4d": 12, "Cu 3d": 7, "La 4f": 4, "the rest": 33}, "states_at_the_fermi_level_per_eV_per_atom_of_its_element": {"La 5d": 0.69, "La 4f": 0.064, "Pd 4d": 0.14, "Cu 3d": 0.078}}, "ground_state": {"method": "r²SCAN", "program": "our DFT code", "energy_above_hull_meV_per_atom": 93, "magnetic_order": "none"}, "notes_on_the_results": {"notes": ["Within 1.5 eV of the Fermi level the density of states, per eV and atom and averaged over about 0.1 eV, is highest (1.49) at the lower end of that range. Within 1.5 eV of the Fermi level it is lowest (0.42) at +0.10 eV."]}, "run_times": {"this_property": ["Our DFT code, r²SCAN single point with density of states (11 atoms, 9×9×9 k-mesh, 16×16×16 k-mesh for the density of states): 2.6 min on 16 vCPUs (Intel Xeon)."]}}